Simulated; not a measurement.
{"formula": "NiPt3", "space_group": "Imm2", "property": "magnetic moments under pressure", "method": {"name": "r²SCAN, from cells of slightly less and more volume with the shape and atoms relaxed, at 0 K", "program": "dft", "known_error": "In our tests of r²SCAN on three strongly magnetic metals, the net moment's fall with pressure was within 12% of the measured one in two of them, but three times too small in YFe₂, and in 29 crystals whose d ln m/d ln V was 1 or more, another meta-GGA found no magnetic order in half, and typically differed by a factor of two in the rest."}, "notes": ["The values leave out spin–orbit coupling.", "The remaining notes are on the crystal's structure and ground state.", "r²SCAN can give a metal moments that are too large, or that the real one lacks, and can choose the wrong order."], "structure": {"cell": {"a": 2.719, "b": 9.105, "c": 4.687}, "sites": [["Ni", "2a", 0, 0, 0], ["Pt", "2b", 0, 0.5, 0.0098], ["Pt", "4d", 0, 0.2542, 0.6702]], "relaxed_in": "r²SCAN", "starting_structure": "a calculated one from the Alexandria database"}, "values": {"log_moment_slope_with_log_volume": 0.49, "hydrostatic_bulk_modulus_GPa": 235}, "ground_state": {"method": "r²SCAN", "program": "dft", "energy_above_hull_meV_per_atom": 76, "magnetic_order": "ferromagnetic"}, "notes_on_the_results": {"notes": ["With 2% less and more volume (steps of 0.02 in ln V), and the shape and atoms relaxed, in the same magnetic order, the pressure changes by +4.95 and −4.46 GPa, which is a bulk modulus of 235 GPa. Each 1% of volume changes a by 0.30%, b by 0.40% and c by 0.30%.", "The integral of the spin density's size, which is 0.52 μB per atom, changes by −0.96% when squeezed and by +0.99% when stretched, so d ln m/d ln V is 0.49. The net moment changes by −0.016 and +0.017 μB per formula unit.", "The remaining notes are on the crystal's structure and ground state.", "Another structure of this formula, one built by analogy with a form of CoPt₃, in space group R-3m, lies 73 meV per atom below the crystal."]}, "run_times": {"this_property": ["r²SCAN relaxation in a fixed cell, 8 runs (4 atoms, 3,645 k-points, spin-polarised): from 26 s (1 step) to 2.5 min (3 steps) on 16 vCPUs (Intel Xeon), summing to 9.6 min."]}}